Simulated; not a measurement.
{"formula": "Ga4SnO8", "space_group": "C2/m", "property": "vacancy", "of": {"defect": "O vacancy", "site": ["O", "4i", 0.1037, 0, 0.6827], "charge": 0}, "method": {"name": "r²SCAN supercell, relaxed in a fixed cell", "program": "dft", "known_error": "In 25 pure metals the vacancy's energy was 0.3 eV from the measured one on average and up to 1.1 eV off, and O's in twelve oxides 0.8 eV and up to 1.9; no alloy or metallic compound was checked, and of magnetic compounds only two oxides, whose O vacancies were 0.3 and 0.9 eV too high."}, "notes": ["It is in a supercell of 104 atoms that repeats every 11.4 Å.", "In the compound the chemical potential of O is at most its element's, and wherever it is lower, the vacancy costs less by as much.", "Only the neutral defect was calculated, though in a crystal with a gap a charged one may cost less.", "An element's sites are numbered in the order in which the structure lists them.", "The values leave out spin–orbit coupling.", "The remaining notes are on the crystal's structure and ground state.", "The gap in r²SCAN is typically 20 to 30% too narrow, by our tests."], "values": {"formation_energy_with_its_atom_put_in_its_element_eV": 4.42, "the_same_with_no_atom_moved_eV": 5.11, "element_as": "O₂ molecules", "change_of_net_moment_muB": 0.0}, "structure": {"cell": {"a": 12.133, "b": 3.093, "c": 9.591, "beta": 123.43}, "sites": [["Ga", "4i", 0.2395, 0, 0.6335], ["Ga", "4i", 0.4649, 0, 0.2932], ["Sn", "2a", 0, 0, 0], ["O", "4i", 0.1037, 0, 0.6827], ["O", "4i", 0.172, 0, 0.2278], ["O", "4i", 0.3543, 0, 0.54], ["O", "4i", 0.4372, 0, 0.0834]], "relaxed_in": "r²SCAN", "starting_structure": "a calculated one from the Open Quantum Materials Database"}, "ground_state": {"method": "r²SCAN", "program": "dft", "energy_above_hull_meV_per_atom": 10, "magnetic_order": "none"}, "notes_on_the_results": {"notes": ["Of the sites that DFT relaxed, the cheapest is O1.", "Relaxing moves the nearest atoms: 3 Ga by between 0.25 Å inwards and 0.16 Å outwards. The only distance that shortens by 0.4 Å or more, to under 3.6 Å, is Ga–Ga, from 3.09 to 2.59 Å.", "The crystal's gap in r²SCAN is 2.91 eV, and the vacancy leaves 2.0 electrons in it, about 0.5 eV above the valence band.", "A learned potential (PET-OMat) gave DFT its first guesses, and found no other low minimum by pushing the atoms around this vacancy. Also relaxed: O4, 0.17 eV higher (its largest move is Ga's 0.25 Å and its highest filled level lies about 0.9 eV above the valence band); O2, 0.27 eV higher (its largest move is Sn's 0.37 Å and its highest filled level lies about 1.6 eV above the valence band); O3 from its first guess, 0.59 eV higher (its largest move is Ga's 0.42 Å and its highest filled level lies about 1.5 eV above the valence band); O3 from a pushed guess, 1.61 eV higher."]}, "run_times": {"this_property": ["The learned potential PET-OMat, relaxations of a supercell with a vacancy (103 atoms, 4 defect positions): 69 s on 16 vCPUs (Intel Xeon).", "r²SCAN relaxation in a fixed cell, 8 runs (6 k-points): from 40 s (104 atoms, 5 steps) to 87 s (103 atoms, 10 steps) on 16 vCPUs (AMD EPYC), summing to 8.0 min.", "r²SCAN relaxation in a fixed cell (103 atoms, 6 k-points, 8 steps): 5.7 min on 4 vCPUs (Intel Xeon Platinum 8375C).", "r²SCAN single point, 13 runs (103 atoms): from 51 s (16 k-points) to 77 s (6 k-points, spin-polarised) on 16 vCPUs (AMD EPYC), summing to 13 min.", "r²SCAN single point, 9 runs: from 5 s (13 atoms, 48 k-points) to 2.6 min (103 atoms, 6 k-points) on 4 vCPUs, summing to 14 min.", "r²SCAN single point (103 atoms, 6 k-points, spin-polarised): 4 s on one H100 GPU.", "Together these used 7.1 vCPU-hours and 4 s of an H100.", "Its runs, timed or not, include those on the perfect crystal, but not any shared ones behind its element's energy."]}}